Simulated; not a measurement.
{"formula": "La3Cu2Al4", "space_group": "C2/m", "property": "optical response and colour of a metal", "method": {"name": "r²SCAN", "program": "dft", "known_error": "In our tests on 21 metals, its reflectance near 633 nm missed the measured one by 4 percentage points in the median, but by 19 to 28 in copper, TiN and AuAl₂, and in an earlier test by 38 in VN."}, "notes": ["The spectrum is that of independent particles, without local fields or spin–orbit coupling. The free electrons' damping isn't calculated, but taken as 0.1 eV. The transitions between bands are smeared by 0.1 eV, and their lifetimes, which would smooth peaks and dips, are left out.", "A reflectance is a flat surface's at normal incidence, and the colour is that of its mirror reflection in daylight. They and ε are means over polarisations. The film is free-standing and has that mean ε, and the sunlight is AM1.5G. The sphere is far smaller than the wavelength, and a value for a range is a mean over photon energy.", "r²SCAN puts the filled d bands of Cu too high, so any transitions from them begin too low, in a true metal by some tenths of an eV. r²SCAN misplaces the f levels of La, so the transitions from or to them are unreliable.", "The lowest plasmon is taken as the first energy at which ε₁ rises through zero with an ε₂ under 2, or under 5 if that zero is sharp. The strongest peak of energy loss can lie far higher. Over 8 eV ε₁ often grazes zero, so the plasmon can be many eV wide, and another zero could have counted. Its energy hasn't been tested against measurement."], "structure": {"cell": {"a": 10.745, "b": 4.572, "c": 8.613, "beta": 100.34}, "sites": [["La", "2a", 0, 0, 0], ["La", "4i", 0.3855, 0, 0.3013], ["Cu", "4i", 0.3188, 0, 0.6481], ["Al", "4i", 0.1104, 0, 0.4274], ["Al", "4i", 0.2802, 0, 0.9204]], "relaxed_in": "r²SCAN", "starting_structure": "a calculated one from the Alexandria database"}, "values": {"unscreened_plasma_energy_of_free_electrons_eV": 2.96, "least_unscreened_plasma_energy_over_polarisations_eV": 2.6, "polarisation_of_plasmon_and_onset": "in the direction in which the crystal conducts best", "lowest_plasmon_eV": 12.48, "interband_onset_eV": null, "reflectance_percent": {"450 nm": 57, "550 nm": 57, "633 nm": 58, "650 nm": 58}, "permittivity_at_633_nm": {"ε1": -4.0, "ε2": 20}, "interband_ε2": {"0.5 eV": 73, "0.75 eV": 44, "1 eV": 33, "1.25 eV": 29, "1.5 eV": 27, "2 eV": 20, "3 eV": 9.9, "5 eV": 7.1}, "plasmonic_quality_−ε1/ε2_at_633_nm": 0.19, "colour_CIELAB": {"L*": 80, "a*": 1, "b*": 0, "C*": 1}, "sunlight_absorbed_by_an_opaque_piece_percent": 41, "daylight_through_a_10_nm_film_percent": 24, "width_of_hyperbolic_range_eV": 0.0, "absorption_of_a_small_sphere_in_water_um2_per_um3": {"400 to 700 nm": 18, "700 to 1350 nm": 5.3}, "mean_interband_ε2_from_800_to_2500_nm": 38}, "ground_state": {"method": "r²SCAN", "program": "dft", "energy_above_hull_meV_per_atom": 78, "magnetic_order": "none"}, "notes_on_the_results": {"notes": ["The free electrons' plasma energy is 2.96 eV (3.5 along b, 2.7 at 36° from a and 2.6 at 46° from c). The plasmon is given for light polarised in the direction in which the crystal conducts best. That polarisation's ε₁ first rises through zero at 1.37 eV, but with an ε₂ of 20 that is too damped to count as a plasmon. The lowest zero that is sharp, or has little loss, is the plasmon at 12.48 eV.", "For light polarised in the direction in which the crystal conducts best, the ε₂ of the transitions between bands is already over 1 at 0.3 eV, the lowest energy that is looked at, so no onset is given. A clear window, in which it stays under 1 just above the plasmon, is looked for only where the plasmon lies under 5 eV.", "At 633 nm, by axis, ε is −9.1 + 21i at 34° from a, −3.5 + 22i at 44° from c and 0.61 + 19i along b. Depending on the polarisation, the reflectance runs from 52 to 64%, a contrast of 12 points.", "The absorption of a small sphere of it in water has no strong, clear peak between 0.5 and 5 eV, but rises to 76 μm² per μm³ by 5 eV. The sphere's plasmon needs ε₁ near −3.5 and a small ε₂.", "From 1.19 eV to 2.24 eV, ε₁ is negative for one polarisation and positive for another, and that is the widest of several such stretches. But to count as hyperbolic it has to be larger in size than ε₂ in both, and no such range is 0.05 eV wide. Within that stretch it comes nearest at 1.76 eV, where ε is −11 + 28i at 29° from a and 1.8 + 19i along b."]}, "run_times": {"this_property": ["r²SCAN single point with independent-particle optics (9 atoms, 300 k-points, 138 bands, k·p interpolation between the k-points): 2.6 min on 4 vCPUs (Intel Xeon)."]}}